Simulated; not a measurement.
{"formula": "Mg5Ni6Sn", "space_group": "Cmmm", "property": "orbital make-up of the electronic states", "method": {"name": "r²SCAN, with Löwdin's projections of the states", "program": "our DFT code", "known_error": "In our tests on 61 crystals, our DFT code and VASP agreed within 0.05 eV on a centre and 1 point on a share nine times in ten, but another choice of orbitals often changes a share by 10 to 60% of itself, and typically moves a centre by 0.1 eV, or by 0.3 for an early metal's d and 0.7 for a metal's p."}, "notes": ["Our DFT code projects the states on free atoms' orbitals, made orthogonal by Löwdin's method, and our own script averages over energy, so counts and shares are approximate.", "A shell's centre is the mean energy of the middle 80% of its filled states, over all its element's atoms, and its marks are the means around their 10% and 90% points. Its count includes its share of the bonds, so a formally empty shell has one too.", "Energies are from the Fermi level, and states are counted down to −12 eV, or −17 for Sn 5s and Sn 5p. A shell may have gaps between its marks, so its centre is a mean and needn't be a level. Weight in a distant band can pull a mark far out, and the centre too.", "Densities of states are of both spins, and are converged to about 5%, except beside narrow peaks and in dips. Those at the Fermi level are averaged over about 0.1 eV, so beside a steep edge they take in its tail.", "The rest of the states lies in shells that aren't named, such as most elements' outer s, or in no orbital, as between the atoms. Most metals' empty p shells aren't projected on, so their neighbours' counts and shares take in part of that weight.", "These states are calculated without spin–orbit coupling, which would split Sn 5p."], "caution": "The crystal's structure or ground state is in some doubt; see the notes after the results.", "structure": {"cell": {"a": 4.287, "b": 12.868, "c": 6.075}, "sites": [["Mg", "2a", 0, 0, 0], ["Mg", "4i", 0, 0.3323, 0], ["Mg", "4j", 0, 0.3306, 0.5], ["Ni", "4l", 0, 0.5, 0.2517], ["Ni", "8n", 0, 0.1653, 0.2512], ["Sn", "2d", 0, 0, 0.5]], "relaxed_in": "r²SCAN", "starting_structure": "a calculated one from the Alexandria database"}, "values": {"filled_shells": {"Ni 3d": {"electrons_per_atom": 9.1, "centre_eV": -1.82, "lower_mark_eV": -2.9, "upper_mark_eV": -1.1}, "Sn 5s": {"electrons_per_atom": 1.5, "centre_eV": -8.53, "lower_mark_eV": -10.0, "upper_mark_eV": -3.9}, "Sn 5p": {"electrons_per_atom": 3.6, "centre_eV": -4.04, "lower_mark_eV": -6.4, "upper_mark_eV": -1.0}}, "states_at_the_fermi_level_per_eV_per_atom": 0.57, "mean_states_per_eV_per_atom_in_ranges_from_the_fermi_level": {"−1.5 to 0 eV": 1.13, "−0.3 to 0 eV": 0.42, "0 to 0.3 eV": 0.56, "0 to 1.5 eV": 0.36}, "shares_at_the_fermi_level_percent": {"Ni 3d": 65, "Sn 5p": 7, "Sn 5s": 1, "the rest": 27}, "states_at_the_fermi_level_per_eV_per_atom_of_its_element": {"Ni 3d": 0.74, "Sn 5s": 0.052, "Sn 5p": 0.5}}, "ground_state": {"method": "r²SCAN", "program": "our DFT code", "energy_above_hull_meV_per_atom": 54, "magnetic_order": "ferromagnetic", "kind_of_order_is_decided_in_this_method": false}, "notes_on_the_results": {"notes": ["Within 1.5 eV of the Fermi level the density of states, per eV and atom and averaged over about 0.1 eV, is highest (4.05) at the lower end of that range. Within 1.5 eV of the Fermi level it is lowest (0.23) at the upper end of that range.", "The remaining notes are on the crystal's structure and ground state.", "The magnetic order is undecided, since the lowest states are too close to rank with confidence. DFT often gives a metal weak moments that the real one lacks, so this one's may not be real."]}, "run_times": {"this_property": ["Our DFT code, r²SCAN single point with density of states (12 atoms, 486 k-points, 2,816-point k-mesh for the density of states, spin-polarised): 2.0 min on 16 vCPUs (AMD EPYC)."]}}